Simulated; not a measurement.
{"material": "amorphous In₃₄Sn₃₄Zn₃₂ oxide", "nominal_atomic_percent": {"In": 13.55, "O": 60.16, "Sn": 13.55, "Zn": 12.75}, "how_its_cells_were_made": "The learned potential PET-MAD-S 1.6 cooled 6 melts of about 102 atoms (starting temperature 3300 to 3900 K) at 72 to 240 K/ps, with its pressure corrected to DFT's, to 45% of their starting temperature, and then to 300 K in a few ps. VASP, in r²SCAN+rVV10 without spin, then relaxed each glass's atoms and volume at 0 K. Springs kept the hot anions from pairing. So fast a quench leaves more disorder than a real glass has, and the composition may really crystallise or unmix.", "cell": "Number 2 of 6. One cell's values scatter about the glass's.", "atoms_in_the_cell": {"In": 14, "O": 62, "Sn": 14, "Zn": 13}, "structure": {"method": "A learned potential's quench, last relaxed in r²SCAN+rVV10 by our DFT code.", "cubic_cell_side_angstrom": 10.929, "positions_angstrom": {"In": [[3.77, 9.9, 5.77], [8.86, 5.68, 5.47], [2.98, 5.59, 5.7], [7.87, 9.94, 10.03], [10.59, 8.24, 0.71], [7.26, 8.95, 6.56], [2.97, 8.51, 3.09], [7.84, 6.67, 8.9], [2.3, 8.77, 8.79], [6.0, 3.93, 7.51], [2.38, 6.42, 0.05], [6.02, 7.18, 4.06], [7.77, 6.36, 1.4], [7.88, 1.0, 3.79]], "O": [[4.55, 2.47, 8.07], [3.62, 7.02, 1.73], [10.36, 6.99, 4.54], [10.51, 1.25, 7.84], [9.69, 1.35, 2.61], [10.29, 4.34, 3.65], [4.16, 5.12, 7.51], [3.23, 0.7, 4.46], [1.3, 6.31, 6.7], [6.1, 0.29, 9.6], [0.97, 0.95, 0.21], [0.63, 8.95, 7.66], [4.88, 3.71, 2.53], [0.37, 1.5, 4.91], [0.56, 6.28, 1.32], [1.03, 5.68, 9.52], [4.71, 5.62, 4.43], [2.08, 7.13, 4.3], [8.32, 10.05, 7.96], [2.37, 10.26, 2.26], [10.29, 4.08, 6.28], [3.91, 7.36, 9.8], [6.89, 8.11, 10.19], [10.67, 9.84, 2.8], [7.13, 4.46, 5.85], [9.27, 6.42, 7.43], [7.63, 9.92, 3.97], [8.66, 4.39, 0.79], [5.69, 10.49, 6.87], [3.89, 1.57, 0.93], [1.83, 2.86, 9.58], [1.77, 9.59, 4.9], [7.79, 7.62, 5.06], [2.04, 2.16, 2.7], [7.37, 5.6, 3.4], [4.77, 8.9, 4.18], [4.83, 9.74, 0.95], [4.99, 2.65, 4.91], [9.13, 1.65, 10.56], [3.05, 0.41, 7.09], [10.0, 9.33, 5.65], [1.6, 8.49, 10.82], [5.93, 5.88, 0.51], [6.99, 4.78, 9.17], [3.11, 4.44, 0.69], [2.24, 3.52, 6.34], [9.26, 6.69, 10.55], [8.29, 1.26, 5.75], [9.15, 7.73, 2.14], [7.65, 2.96, 3.19], [7.51, 10.74, 1.03], [7.59, 2.47, 8.06], [6.34, 2.66, 0.12], [9.91, 3.82, 9.28], [3.43, 8.24, 7.06], [0.19, 3.49, 0.93], [9.86, 9.85, 10.62], [6.42, 7.29, 7.46], [5.78, 0.83, 2.75], [2.03, 4.62, 3.92], [6.37, 7.89, 2.13], [3.28, 10.42, 9.61]], "Sn": [[4.5, 0.47, 8.41], [2.1, 2.64, 0.71], [1.2, 0.21, 3.65], [6.2, 4.07, 4.09], [9.28, 8.72, 3.87], [10.92, 1.92, 9.61], [4.09, 1.87, 3.11], [9.44, 3.25, 2.24], [7.95, 3.17, 9.93], [5.22, 7.81, 0.42], [0.75, 3.41, 4.92], [5.76, 0.75, 0.63], [0.76, 8.05, 5.83], [10.51, 5.11, 10.78]], "Zn": [[9.67, 0.19, 1.11], [2.45, 10.4, 0.39], [3.51, 5.19, 2.67], [0.63, 6.01, 3.28], [6.12, 9.75, 2.66], [10.91, 5.43, 7.8], [2.9, 3.72, 8.25], [3.46, 2.01, 6.05], [9.31, 2.49, 6.79], [10.25, 10.36, 7.32], [5.17, 4.14, 0.57], [7.28, 0.74, 7.27], [4.64, 7.0, 7.99]]}}, "density": {"method": "The volume that VASP's r²SCAN+rVV10 gave after the learned potential's quench.", "known_error": "It was 4% from the measured density (root mean square) in 45 oxide glasses and dense films.", "g_per_cm3": 6.5}, "thermal_conductivity": {"method": "Calculated by the harmonic theory of Allen and Feldman, in r²SCAN+rVV10 without spin, by our plane-wave PAW DFT code. That relaxed the cell's atoms again at its volume, to 0.003 eV/Å, and found its force constants by perturbation theory, at 500 eV and Γ. They were interpolated to 4×4×4 wavevectors, with the long-ranged forces of the Born charges. A mode's diffusivity sums its couplings to the others by the heat flux, and we gave that sum's delta function a Gaussian's standard deviation of 0.96 meV, which is four spacings of the lower half of the modes. The modes have Bose–Einstein statistics, and the structure is frozen at every temperature. Anharmonicity, the long free paths of sound waves, any electrons' heat and a film's interfaces are left out.", "known_error": "It usually reads low, and it failed its check on films. For about 55 bulk oxide glasses at room temperature, it gave a median 0.8 of the measured value, and 0.65 to 1.1 for eight in ten. About a quarter of those were measured as diffusivities, which we multiplied by our own heat capacities. For 19 oxide and nitride films the median was 0.8 too, but that range was 0.5 to 1.6, and it predicted the changes between one laboratory's films no better than assuming none. In–Zn and In–Ga–Zn oxides read 0.45 to 0.75, and no oxide of Hf or Zr could be checked. Other temperatures are nearly unchecked, and the cold values can be much lower still, as Si₃N₄'s was at 100 K.", "at_300_k_w_per_m_k": 0.781, "along_x_y_and_z_at_300_k_w_per_m_k": [0.774, 0.8, 0.768], "by_temperature_w_per_m_k": {"100 K": 0.442, "150 K": 0.578, "200 K": 0.671, "250 K": 0.736, "300 K": 0.781, "400 K": 0.835, "500 K": 0.865, "600 K": 0.882}}, "dielectric_response": {"method": "Perturbation theory in r²SCAN+rVV10 by our DFT code, on a shifted 2×2×2 mesh, with the ions' part from the harmonic modes at Γ. One soft mode can dominate that part in a cell.", "known_error": "These weren't themselves checked against measurements. In 356 oxide cells both constants were a median 2% above those of a method in VASP, whose static constant erred by about 25% against measured oxides. That one was 1.6 to 1.8 times too high for five of nine films with much La or Zr, and only 0.4 to 0.6 of the four highest measured constants, those of Nb₂O₅, SrTa₂O₆, LaLuO₃ and a bismuth borate.", "electronic_dielectric_constant": 4.37, "static_dielectric_constant": 16.5, "mean_born_charges_e": {"In": 3.26, "O": -2.1, "Sn": 3.98, "Zn": 2.23}}, "notes_on_the_results": {"remarks": ["1 of the 6 melts showed Bragg peaks at first, and ended amorphous only when cooled again, faster."]}, "run_times": ["r²SCAN+rVV10 relaxation, perturbation theory with a field and Allen–Feldman sums in our DFT code (103 atoms): 678 s on 16 vCPUs (AMD EPYC)."]}